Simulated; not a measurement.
{"formula": "Ba(AsF6)2", "space_group": "P1", "property": "band gap under pressure", "method": {"name": "r²SCAN+rVV10, from cells of slightly less and more volume with the shape and atoms relaxed, at 0 K", "program": "dft", "known_error": "In our tests of r²SCAN on nine mostly stiff crystals without moments, the gap's dE/d ln V was on average 1.0 eV from the measured one and its dE/dP 7 meV per GPa, though a soft crystal's error per GPa can be many times that."}, "notes": ["The remaining notes are on the crystal's structure and ground state.", "The gap of a halide in r²SCAN+rVV10 is typically 25 to 35% too narrow, by our tests."], "caution": "Some of these results are doubtful; see the notes after them.", "structure": {"cell": {"a": 4.907, "b": 5.307, "c": 9.508, "alpha": 89.7, "beta": 104.37, "gamma": 117.48}, "sites": [["Ba", "1a", 0, 0, 0], ["As", "1a", 0.2495, 0.5433, 0.7354], ["As", "1a", 0.3627, 0.6747, 0.2629], ["F", "1a", 0.0426, 0.512, 0.0935], ["F", "1a", 0.3313, 0.8524, 0.8504], ["F", "1a", 0.1953, 0.2412, 0.6461], ["F", "1a", 0.1375, 0.4071, 0.348], ["F", "1a", 0.1862, 0.8836, 0.2862], ["F", "1a", 0.6294, 0.7476, 0.7139], ["F", "1a", 0.4489, 0.4612, 0.9035], ["F", "1a", 0.562, -0.0669, 0.1511], ["F", "1a", 0.5146, 0.4653, 0.2059], ["F", "1a", 0.676, 0.8453, 0.4116], ["F", "1a", 1.0668, 0.6446, 0.5895], ["F", "1a", 0.9018, 0.3549, 0.7907]], "relaxed_in": "r²SCAN+rVV10", "starting_structure": "a guess, made by putting other elements into another crystal's structure, and relaxing or resizing it with learned potentials"}, "values": {"gap_slope_with_pressure_meV_per_GPa": null, "gap_slope_with_log_volume_eV": null, "least_direct_gap_slope_with_log_volume_eV": null, "hydrostatic_bulk_modulus_GPa": null}, "ground_state": {"method": "r²SCAN+rVV10", "program": "dft", "energy_above_hull_meV_per_atom": 0, "band_gap_eV": 6.42, "magnetic_order": "none"}, "notes_on_the_results": {"notes": ["Under pressure the cell's shape doesn't follow smoothly, so the numbers that follow may be far off, and don't count as results. With 2% less and more volume (steps of 0.02 in ln V), and the shape and atoms relaxed, the pressure changes by +0.43 and −0.34 GPa, which is a bulk modulus of 19.2 GPa. Each 1% of volume changes a by 0.30%, b by 0.30% and c by 0.38%, and the angles too. The r²SCAN+rVV10 gap changes by −4 meV when squeezed and by +5 meV when stretched, so dE/d ln V is 0.21 eV and dE/dP is −11.2 meV per GPa. The least direct gap changes by +3 meV when squeezed and by +1 meV when stretched, so its dE/d ln V is −0.06 eV and its dE/dP is 3.0 meV per GPa.", "The remaining notes are on the crystal's structure and ground state.", "The crystal's relaxation moved far from the starting structure."]}, "run_times": {"this_property": ["r²SCAN+rVV10 relaxation in a fixed cell, 11 runs (15 atoms, 192 k-points): from 23 s (1 step) to 51 s (5 steps) on 16 vCPUs (AMD EPYC), summing to 7.1 min.", "r²SCAN+rVV10 single point with band energies, 3 runs (15 atoms, 60 k-points, bands at 52 k-points): 10 to 13 s each on 16 vCPUs, summing to 34 s.", "Together these used 2.0 vCPU-hours."]}}